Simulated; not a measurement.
{"formula": "Cs2NaBiF6", "space_group": "Fm-3m", "property": "effective masses", "method": {"name": "r²SCAN without spin–orbit coupling or phonons, as the bare bands' conductivity masses, averaged over each edge's carriers at 300 K", "program": "The DFT code and BoltzTraP2 26.3.1"}, "notes": ["The distance to the next band is the least at one k-point, among the states within 0.1 eV of the edge.", "Spin–orbit coupling on its heavy atoms can change the masses markedly.", "The remaining notes are on the crystal's structure and ground state.", "Without spin–orbit coupling, the gap in r²SCAN of a compound of Pb, Bi or Po can be far wider than the real one, as it is in PbTe and Bi₂Te₃.", "With spin–orbit coupling a gap in r²SCAN is usually too narrow, so it needn't be nearer the real one than the gap without."], "caution": "Some of these results are doubtful; see the notes after them.", "structure": {"cell": {"a": 9.154}, "sites": [["Cs", "8c", 0.25, 0.25, 0.25], ["Na", "4a", 0, 0, 0], ["Bi", "4b", 0.5, 0.5, 0.5], ["F", "24e", 0.2524, 0, 0]], "relaxed_in": "r²SCAN", "starting_structure": "a measured one from the Crystallography Open Database"}, "values": {"electron_mass_mₑ": 3.2, "electron_density_of_states_mass_mₑ": 7.5, "effective_density_of_conduction_states_at_300_K_per_cm3": 5.1e+20, "conduction_bottom_at": "Γ", "distance_to_the_next_conduction_band_eV": 0.0, "hole_mass_mₑ": 6.7, "hole_density_of_states_mass_mₑ": 17, "effective_density_of_valence_states_at_300_K_per_cm3": 1.8e+21, "valence_top_at": "W", "distance_to_the_next_valence_band_eV": 1.79}, "ground_state": {"method": "r²SCAN", "program": "dft", "energy_above_hull_meV_per_atom": 0, "magnetic_order": "none"}, "notes_on_the_results": {"notes": ["Three bands meet at the conduction bottom."], "on_the_method": {"known_error": "We have no test on bands as narrow as its electrons' and holes', whose masses depend strongly on the functional, and whose real carriers often hop as small polarons."}}, "run_times": {"this_property": ["r²SCAN single point with band energies, 3 runs (10 atoms, 4×4×4 k-mesh): from 8 s (bands at 20 k-points) to 8 s (bands at 1 k-point) on 4 vCPUs (AMD EPYC), summing to 24 s.", "r²SCAN single point with band energies, 3 runs (10 atoms, 4×4×4 k-mesh): from 7 s (bands at 124 k-points) to 13 s (bands at 320 k-points) on 16 vCPUs (AMD EPYC), summing to 28 s.", "BoltzTraP2, band interpolation and Boltzmann transport (10 atoms, 4 bands, 125 irreducible k-points): 5 s on 4 vCPUs (AMD EPYC).", "Together these used 9.4 vCPU-minutes."]}}